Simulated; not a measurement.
{"formula": "Ag2ZnSnTeS3", "space_group": "Cm", "property": "a calculation that gave no result", "of": {"calculation": "a switching path"}, "method": {"name": "a switching path, for the crystal as relaxed in r²SCAN+rVV10", "program": "The DFT code for the ground state"}, "notes": ["The remaining notes are on the crystal's structure and ground state.", "r²SCAN+rVV10 puts Cu's and Ag's filled d levels too high, so such a compound's gap is typically 0.6 to 1.1 eV too narrow, and can close."], "structure": {"cell": {"a": 8.11, "b": 7.781, "c": 7.404, "beta": 123.28}, "sites": [["Ag", "4b", 0, 0.2048, 0], ["Zn", "2a", 0.4929, 0, 0.458], ["Sn", "2a", 0.9841, 0, 0.4739], ["Te", "2a", 0.3864, 0, 0.7382], ["S", "2a", 0.8362, 0, 0.6823], ["S", "4b", 0.372, 0.2468, 0.2395]], "relaxed_in": "r²SCAN+rVV10", "starting_structure": "a calculated one from the Open Quantum Materials Database"}, "ground_state": {"method": "r²SCAN+rVV10", "program": "dft", "energy_above_hull_meV_per_atom": 80, "magnetic_order": "none"}, "notes_on_the_results": {"notes": ["The polarisation would be the change from a reference, a non-polar structure halfway to the reversed crystal, and each one that DFT was given couldn't be relaxed, or changed too far as it relaxed. The search found only far references, which take a large shear, or a shift of over 1.2 Å for some atom or 0.56 Å as a root mean square. A real crystal may well not switch by so long a route. Of two far references that were found, DFT was given only the one that a learned potential, PET-OMat, chose after relaxing each itself. No value here is the potential's."]}, "run_times": {"this_calculation": ["The learned potential PET-OMat, screening of polarisation-switching paths (8 atoms, 2 paths): 11 s on 4 vCPUs (Intel Xeon).", "r²SCAN+rVV10 relaxation, 2 runs (8 atoms): 23 s (245 k-points, 6 steps) and 33 s (100 k-points, 21 steps) on 16 vCPUs (AMD EPYC).", "r²SCAN+rVV10 single point (8 atoms, 245 k-points): 11 s on 16 vCPUs (AMD EPYC).", "Together these used 19 vCPU-minutes."]}}